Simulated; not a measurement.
{"formula": "Pt", "space_group": "Fm-3m", "property": "dilute substitutional solute", "of": {"solute": "Sr"}, "method": {"name": "r²SCAN supercell, relaxed in a fixed cell and corrected for its strain", "program": "dft", "known_error": "In pure non-magnetic metals, plain r²SCAN missed 22 measured heats of solution by 0.13 eV on average and up to 0.5, 32 changes of volume by 0.6 Å³ and up to 3.8, with transition metals' the worst, and 18 bindings with a vacancy by 0.07 eV and up to 0.2, and all three heats at saturation were 0.3 to 0.7 eV too high."}, "notes": ["One atom of Sr took the place of one of Pt in a supercell of 48 atoms that repeats every 9.7 Å, and the atoms were relaxed in the fixed cell.", "No site between the atoms was calculated. Each relaxation kept its starting symmetry, so a lower form with less would have been missed. Zero-point motion and the entropy of vibrations are left out.", "The values leave out spin–orbit coupling."], "caution": "Some of these results are doubtful; see the notes after them.", "values": {"replaces": "Pt", "heat_of_solution_from_its_element_eV": -0.35, "heat_of_solution_at_saturation_eV": 3.25, "change_of_volume_Å3_per_solute_atom": 10.4, "strongest_binding_with_a_neighbouring_vacancy_eV": 0.49}, "structure": {"cell": {"a": 3.94}, "sites": [["Pt", "4a", 0, 0, 0]], "relaxed_in": "r²SCAN", "starting_structure": "a measured one from the Crystallography Open Database"}, "ground_state": {"method": "r²SCAN", "program": "dft", "energy_above_hull_meV_per_atom": 0, "magnetic_order": "none"}, "notes_on_the_results": {"notes": ["Its heat of solution is −0.35 eV, counted from fcc Sr (space group Fm-3m, ferromagnetic in r²SCAN, unlike the real metal; the moments lower it by about 8 meV per atom), so dissolving it gives off heat. At saturation the heat is 3.25 eV, with a chemical potential, counted from the element at 0 K, of −3.60 eV for Sr, in equilibrium with solid SrPt₅ from the Materials Project. The higher that is, the less dissolves.", "Relaxing moves the nearest atoms: 12 Pt by 0.06 Å outwards on average. By the cell's stress and the host's bulk modulus, each atom of Sr would swell the crystal by 10.4 Å³, or 68% of a mean atom's volume. For the fixed cell's strain, 0.08 eV has been taken off its energy there. For so large a misfit, larger cells changed the heats by up to 0.2 eV in our tests. No moment was put on the solute.", "Its binding energy with a vacancy of Pt at 2.79 Å is 0.49 eV, so they attract. There the Sr moves 0.57 Å towards the empty site, which is 20% of the way. That is counted from the solute and the vacancy in cells of their own, with every cell corrected for its strain.", "The remaining notes are on the crystal's structure and ground state.", "Learned potentials relaxed some other structures of this formula and put them higher, and DFT didn't calculate them, so one may still be lower."]}, "run_times": {"this_property": ["Choice of a supercell: 4 s on 16 vCPUs (AMD EPYC).", "r²SCAN single point, 3 runs (1 atom, 10,080 k-points): 39 to 46 s each on 4 vCPUs (AMD EPYC), summing to 2.1 min.", "r²SCAN single point, 6 runs: from 70 s (47 atoms, 3×3×3 k-mesh, spin-polarised) to 5.8 min (47 atoms, 210 k-points) on 16 vCPUs (AMD EPYC), summing to 17 min.", "r²SCAN relaxation in a fixed cell, 6 runs (3×3×3 k-mesh): from 29 s (48 atoms, 4 steps) to 89 s (47 atoms, 6 steps) on 16 vCPUs (AMD EPYC), summing to 5.4 min.", "Together these used 6.2 vCPU-hours.", "Its runs, timed or not, include those on the perfect crystal, but not any shared ones behind its elements' energies and its competing phases."]}}